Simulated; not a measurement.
{"formula": "Co6ZnIn5", "space_group": "Cmmm", "property": "Bader charges", "method": {"name": "r²SCAN, with Bader's analysis of the density", "program": "our DFT code", "known_error": "In our tests on over 100 crystals, our DFT code's and VASP's mean charges of an element differed by 0.01 e in the median, and by about 0.3 e at most, in perchlorates, where our DFT code's match a calculation with all the electrons."}, "notes": ["Sites are numbered by element in the order of the structure's list, and are given only where an element's atoms differ by 0.05 e or more.", "A Bader charge is not an oxidation state: in a salt it's usually smaller, and in an alloy it also counts how the atoms share the space.", "Our own script averages the atoms' charges, and gives any maximum of the density on a bond between two like atoms of a non-metal or metalloid to those atoms.", "Electrons between the atoms, as in an electride, count as an atom's unless the density has a maximum there.", "The remaining notes are on the crystal's structure and ground state.", "r²SCAN puts the magnetic metals Cr, Fe and Co too low in energy beside many of their compounds, so one that has been made can seem unstable, most of all where that element is among its competing phases.", "r²SCAN can give a metal moments that are too large, or that the real one lacks, and can choose the wrong order."], "values": {"mean_charges_e": {"Co": -0.25, "Zn": 0.16, "In": 0.27}, "charges_of_unlike_sites_e": {"Co1": -0.2, "Co2": -0.27}, "mean_basin_volumes_Å3": {"Co": 13.8, "Zn": 12.9, "In": 16.4}}, "structure": {"cell": {"a": 4.312, "b": 12.947, "c": 6.361}, "sites": [["Co", "4k", 0, 0, 0.2433], ["Co", "8n", 0, 0.3367, 0.2445], ["Zn", "2b", 0.5, 0, 0], ["In", "2c", 0.5, 0, 0.5], ["In", "4i", 0, 0.1643, 0], ["In", "4j", 0, 0.1679, 0.5]], "relaxed_in": "r²SCAN", "starting_structure": "a guess, made by putting other elements into a known structure and scaling its cell"}, "ground_state": {"method": "r²SCAN", "program": "our DFT code", "energy_above_hull_meV_per_atom": 198, "magnetic_order": "antiferromagnetic"}, "run_times": {"this_property": ["Our DFT code, r²SCAN single point with Bader charges (24 atoms, 240 k-points, spin-polarised): 66 s on 16 vCPUs (AMD EPYC)."]}}